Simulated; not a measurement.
{"formula": "ZrTiN2", "space_group": "P4/mmm", "property": "core-level shift in X-ray photoemission", "of": {"line": "Ti 2p", "reference": "titanium, in space group 194"}, "method": {"name": "r²SCAN without spin–orbit coupling, with a core electron lifted to the Fermi level on one atom in a supercell of 32 atoms, and the valence electrons relaxed (ΔSCF). Our own script subtracts the reference crystal's result", "program": "VASP 6.6.1", "known_error": "In our tests on 43 lines of metals it missed the measured shifts by 0.3 eV on average, and Pd's and Pt's in intermetallics were about 0.6 too high."}, "notes": ["A positive shift is a higher binding energy than the reference's. The initial-state part is from the level's depth in the ground state, and the screening part is positive where the hole is screened less well than in the reference. Satellites, vibrations and surfaces are left out.", "The level's depth is from the crystal's own cell, and the screening part from two runs of the supercell with the same settings, with the hole and without. There the hole's atom is a species of its own, and the others may have softer PAW files.", "The reference was calculated at its measured structure."], "caution": "The crystal's structure or ground state is in some doubt; see the notes after the results.", "structure": {"cell": {"a": 3.141, "c": 4.427}, "sites": [["Zr", "1a", 0, 0, 0], ["Ti", "1d", 0.5, 0.5, 0.5], ["N", "1b", 0, 0, 0.5], ["N", "1c", 0.5, 0.5, 0]], "relaxed_in": "r²SCAN", "starting_structure": "an ordered model of a disordered alloy, made by putting other elements into a structure from the Materials Project or the Crystallography Open Database and relaxing it with the learned potential PET-OMat"}, "values": {"binding_energy_from_the_fermi_level_eV": 454.73, "binding_energy_shift_eV": 0.93, "initial_state_part_eV": 1.3, "screening_part_eV": -0.37, "counted_from": "the Fermi level", "reference_counted_from": "the Fermi level"}, "ground_state": {"method": "r²SCAN", "program": "our DFT code", "energy_above_hull_meV_per_atom": 87, "magnetic_order": "none"}, "notes_on_the_results": {"notes": ["The remaining notes are on the crystal's structure and ground state.", "Another structure of this formula, one from the Materials Project in space group R-3m, lies 27 meV per atom below the crystal."]}, "run_times": {"this_property": ["VASP, r²SCAN ground state with its core levels, 2 runs: 37 s (2 atoms, 6,776 k-points) and 40 s (4 atoms, 4,840 k-points) on 16 vCPUs.", "VASP, r²SCAN ΔSCF core-level binding energy from a ground state and a core-hole run, 2 runs (4×4×4 k-mesh): 5.2 min (32 atoms) and 8.3 min (36 atoms) on 16 vCPUs (AMD EPYC).", "Together these used 3.9 vCPU-hours.", "Its runs, timed or not, include those on its reference."]}}